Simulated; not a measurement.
{"formula": "Ba3Ac2UAs6", "space_group": "C2/m", "property": "orbital make-up of the electronic states", "method": {"name": "r²SCAN+rVV10, with Löwdin's projections of the states", "program": "our DFT code", "known_error": "In our tests on 61 crystals, our DFT code and VASP agreed within 0.05 eV on a centre and 1 point on a share nine times in ten, but another choice of orbitals often changes a share by 10 to 60% of itself, and typically moves a centre by 0.1 eV, or by 0.3 for an early metal's d and 0.7 for a metal's p."}, "notes": ["Our DFT code projects the states on free atoms' orbitals, made orthogonal by Löwdin's method, and our own script averages over energy, so counts and shares are approximate.", "A shell's centre is the mean energy of the middle 80% of its filled states, over all its element's atoms, and its marks are the means around their 10% and 90% points. Its count includes its share of the bonds, so a formally empty shell has one too.", "Energies are from the valence-band top, and states are counted down to −12 eV, or −17 for Ba 5p, Ac 6d, U 6d, As 4s and As 4p. A shell may have gaps between its marks, so its centre is a mean and needn't be a level. Weight in a distant band can pull a mark far out, and the centre too.", "In reality the 5f states of U are much changed by spin–orbit coupling and by correlation, which are left out, so their figures are only a rough guide.", "The shares of the highest filled and the lowest empty state are means over any states that are degenerate with them. Those within 0.3 eV can differ, since a flatter band nearby can outweigh that state.", "The rest of the states lies in shells that aren't named, such as most elements' outer s, or in no orbital, as between the atoms. Most metals' empty p shells aren't projected on, so their neighbours' counts and shares take in part of that weight.", "The empty d shell of Ba is projected on for the shares, and not for the counts.", "The d shells of Ba, Ac and U are wide enough to take in part of the neighbours' states, so their weight in the filled states can be too high.", "The f shell of Ac is empty in the free atom, so its count is mixed in from other states, and its weight in the filled states depends much on the projection.", "These states are calculated without spin–orbit coupling, which would split Ba 5p.", "The remaining notes are on the crystal's structure and ground state.", "With spin–orbit coupling a gap in r²SCAN+rVV10 is usually too narrow, so it needn't be nearer the real one than the gap without."], "caution": "The crystal's structure or ground state is in some doubt; see the notes after the results.", "structure": {"cell": {"a": 7.768, "b": 13.432, "c": 7.946, "beta": 109.08}, "sites": [["Ba", "2a", 0, 0, 0], ["Ba", "4g", 0, 0.329, 0], ["Ac", "4h", 0, 0.1659, 0.5], ["U", "2d", 0, 0.5, 0.5], ["As", "4i", 0.2746, 0, 0.7149], ["As", "8j", 0.2209, 0.3503, 0.7143]], "relaxed_in": "r²SCAN+rVV10", "starting_structure": "a calculated one from the Alexandria database"}, "values": {"filled_shells": {"Ba 5p": {"electrons_per_atom": 6.0, "centre_eV": -12.8, "lower_mark_eV": -13.0, "upper_mark_eV": -12.2}, "Ac 6d": {"electrons_per_atom": 1.9, "centre_eV": null, "lower_mark_eV": null, "upper_mark_eV": -0.5}, "Ac 5f": {"electrons_per_atom": 0.4, "centre_eV": -2.22, "lower_mark_eV": -9.0, "upper_mark_eV": -0.2}, "U 6d": {"electrons_per_atom": 2.9, "centre_eV": null, "lower_mark_eV": null, "upper_mark_eV": -1.0}, "U 5f": {"electrons_per_atom": 2.7, "centre_eV": -0.58, "lower_mark_eV": -1.2, "upper_mark_eV": -0.3}, "As 4s": {"electrons_per_atom": 1.6, "centre_eV": -9.1, "lower_mark_eV": -10.2, "upper_mark_eV": -8.6}, "As 4p": {"electrons_per_atom": 4.1, "centre_eV": -1.15, "lower_mark_eV": -2.4, "upper_mark_eV": -0.3}}, "shares_within_0.3_eV_of_the_valence_band_top_percent": {"As 4p": 65, "Ba 5d": 12, "U 5f": 12, "Ac 6d": 3, "Ac 5f": 3, "the rest": 4}, "shares_within_0.3_eV_of_the_conduction_band_bottom_percent": {"U 5f": 83, "Ba 5d": 8, "Ac 6d": 5, "As 4p": 1, "U 6d": 1, "the rest": 1}, "shares_of_the_highest_filled_state_percent": {"As 4p": 69, "Ba 5d": 16, "U 5f": 6, "Ac 5f": 5, "Ac 6d": 1, "the rest": 3}, "shares_of_the_lowest_empty_state_percent": {"U 5f": 88, "Ba 5d": 5, "Ac 6d": 5, "the rest": 1}}, "ground_state": {"method": "r²SCAN+rVV10", "program": "our DFT code", "energy_above_hull_meV_per_atom": 49, "magnetic_order": "none"}, "notes_on_the_results": {"notes": ["Part of Ac 6d lies far down, among the s bands, which pull its lower mark down to −9.3 eV, and can pull its centre too, which comes out at −2.40 eV, so neither is given as a value.", "Part of U 6d lies far down, among the s bands, which pull its lower mark down to −9.3 eV, and can pull its centre too, which comes out at −2.73 eV, so neither is given as a value.", "The highest energy at which Ba 5p holds most of the states is −12.60 eV, and the next band begins 2.55 eV above that.", "The remaining notes are on the crystal's structure and ground state.", "At its size, the gap in r²SCAN+rVV10 is typically 20 to 40% too narrow, by our tests, and can be under half the real one."]}, "run_times": {"this_property": ["Our DFT code, r²SCAN+rVV10 single point with density of states, 2 runs (12 atoms, 100 k-points, 648-point k-mesh for the density of states): 2.4 to 3.1 min each on 16 vCPUs (Intel Xeon).", "Of these, the runs added for the analysis of the shells (methods run: r²SCAN+rVV10) used 50 vCPU-minutes.", "Of these, the runs added for the analysis of the band edges (methods run: r²SCAN+rVV10) used 38 vCPU-minutes.", "A calculation may also rest on runs that weren't added for it."]}}